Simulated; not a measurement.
{"material": "amorphous SiO₂/largely crystalline HfO₂ with an oxide layer of 50% Dy and 50% Po", "family": "dipole layers between amorphous silica and largely crystalline hafnia", "design": {"dopant": "Dy", "codopant": "Po", "share": 50}, "added_cations_1e14_per_cm2": {"Dy": 3.63, "Po": 3.63}, "method": "Learned potentials made this structure. NEP89 quenched the two films, and PET-MAD relaxed them, and then, with every mass set to 25 u, melted the middle of the stack at 5000 K, held it at 3200 K for 4.5 ps, cooled it to 1400 K in 9 ps and then to 100 K, and relaxed it. r²SCAN in our DFT code at 500 eV (PAW, Γ point, dipole correction) then relaxed it for up to 12 steps, towards 0.12 eV/Å. Atoms tagged 0 stayed where the potentials put them, and those tagged 2 moved as one body. The undoped stacks' and crystalline oxides' values were calculated beforehand in our DFT code, with the same PAW files. A threshold shift is the vacuum step of a blank, which is the same stack with a layer of HfO₂, less this stack's. The learned potential is poor for open 4f shells, so it melted Y in place of Dy, and only the DFT relaxation tells the two apart. There Dy is trivalent, with its 4f electrons held in the core, so their levels are left out of the gap.", "check_against_measurements": "This method missed its check: for six elements, differences between mean shifts were 0.32 V off, where 0.25 was allowed and predicting no change gives 0.44. That supports a large change's direction, and not its size. The other quantities are unchecked. Measured with Dy alone, in other stacks: about −0.25 V from a 1 nm cap, of which an unknown share reached the interface (Van Elshocht et al., Journal of Vacuum Science and Technology B 27, 209, 2009). No measured shift was compared for Po.", "limits": "There is no silicon channel, gate metal or fixed charge, and the layer was put at the interface by hand. The potentials have no explicit long-range electrostatics. PET-MAD's energies favour large dipoles more than r²SCAN's do, so it probably exaggerates differences between layers. The slab's free faces can set its gap. The melt's height is fixed by an assumed volume for each oxide, which the added thickness mostly repeats.", "note": "This is one small glass. Its step scatters from glass to glass by 0.6 to 1.2 V, depending on the layer, so only the mean of many is a prediction. A state's shares are as our DFT code divides it among the atoms, and another division would give other shares.", "caution": "Some of these results are doubtful; see the notes after them.", "zero_of_the_shifts": "The blank only adds HfO₂ to HfO₂, which should shift nothing, yet its vacuum step lies 0.26 ± 0.05 V from that of the stack with no layer, for an unknown cause. So the zero of these shifts is unsure by about that much, and those from the blank were mostly more negative than the measured ones.", "threshold_shift_of_all_cells_V": {"mean": -0.681, "standard_error": 0.073, "cells": 126, "mean_from_the_stack_with_no_layer": -0.402}, "r2SCAN": {"vacuum_step_hafnia_less_silica_eV": -1.847, "slab_gap_eV": 3.609, "highest_filled_state_shares": {"O": 0.96, "Si": 0.02, "Hf": 0.0, "Dy": 0.01, "Po": 0.01}, "lowest_empty_state_shares": {"O": 0.49, "Si": 0.0, "Hf": 0.04, "Dy": 0.02, "Po": 0.44}, "threshold_shift_V": 0.821, "largest_force_left_eV_per_angstrom": 0.119, "dopants": {"Dy": {"effective_coordination_number": 5.28, "oxygen_bond_angstrom": 2.268, "share_of_its_oxygens_on_Si": 0.29, "share_of_its_oxygens_on_Hf": 0.47}, "Po": {"effective_coordination_number": 3.4, "oxygen_bond_angstrom": 2.058, "share_of_its_oxygens_on_Si": 0.36, "share_of_its_oxygens_on_Hf": 0.21}}, "Si_O_Si_bridges": 44, "oxygens_on_one_Si": 9, "O_O_bonds": 0}, "structure_from_the_learned_potentials": {"cell_angstrom": [10.5, 10.5, 29.0], "elements": "O Si O Si O O O O O O Si O Si O O O O Si O Si O O O Si O O Si O O O O Si Si Si O O Si O Si O O O O O O O Si Si Si O Si O Si Si O Si O O O O Si O Si Si O O O O O O Si O O Hf O O O O O O O Hf O O Hf O O Hf Hf Hf Hf O O O O O Hf O O O O O Hf O Hf Hf Hf O Hf O Hf Hf O O O Hf O Hf Hf O O O O Hf O O O O O O Hf O O Hf O O Hf O O Hf Hf O O O O O Dy O O O O O Dy O O Po Dy Po Po O O O O O Dy Po", "tags": "1000110001011011010110111001100111110001110011100010011110000100000001001121121222111222111222112121122121211221121121122122122221122211211222111111111111111111111111", "positions_angstrom": [[0.878, 3.768, 9.591], [8.499, 0.38, 6.349], [6.005, 5.307, 7.942], [9.253, 5.872, 6.884], [7.735, 4.498, 12.05], [7.956, 6.577, 10.464], [2.183, 1.842, 8.13], [8.112, 10.235, 7.792], [0.698, 2.908, 6.21], [6.156, 2.421, 11.795], [9.8, 2.844, 7.057], [9.505, 8.651, 10.024], [1.008, 2.179, 9.241], [5.594, 0.103, 7.323], [3.542, 6.669, 11.384], [1.295, 6.334, 10.175], [1.512, 9.627, 7.799], [6.02, 0.826, 11.452], [10.091, 1.973, 8.393], [8.287, 7.752, 9.362], [4.517, 4.382, 9.896], [7.318, 10.379, 5.337], [7.078, 3.552, 9.643], [3.845, 5.061, 11.27], [4.517, 0.344, 11.759], [7.854, 5.862, 6.052], [1.434, 7.113, 6.035], [2.2, 0.092, 13.299], [2.896, 8.442, 9.714], [1.994, 0.681, 5.77], [9.397, 4.352, 7.423], [8.758, 0.852, 12.424], [0.929, 4.87, 10.761], [2.239, 7.482, 10.822], [9.761, 10.089, 12.196], [4.255, 3.551, 16.334], [5.011, 2.874, 6.134], [5.503, 6.865, 5.834], [4.252, 7.87, 5.842], [6.947, 8.705, 9.088], [7.211, 0.149, 12.376], [1.356, 1.34, 10.594], [9.069, 6.907, 8.148], [4.816, 9.271, 5.126], [2.09, 8.494, 15.249], [4.748, 9.105, 16.333], [8.647, 6.03, 11.86], [2.5, 8.381, 8.19], [2.096, 2.129, 6.526], [8.59, 2.023, 6.327], [2.748, 3.652, 15.528], [5.71, 4.23, 5.553], [5.738, 3.947, 8.818], [10.133, 8.651, 11.521], [9.56, 7.389, 12.345], [7.484, 3.166, 11.162], [1.264, 8.46, 11.663], [1.685, 7.072, 7.655], [0.053, 6.23, 5.916], [9.991, 10.393, 6.043], [1.025, 9.971, 6.269], [10.046, 5.04, 11.575], [6.66, 10.376, 8.505], [6.28, 5.552, 6.341], [3.852, 8.416, 7.309], [5.303, 1.534, 5.252], [3.381, 3.003, 6.1], [5.571, 2.79, 7.679], [1.128, 8.597, 5.44], [2.783, 2.365, 14.514], [5.718, 0.02, 5.7], [2.946, 6.941, 5.349], [1.218, 10.339, 20.188], [8.014, 9.163, 18.312], [6.398, 8.999, 22.054], [0.212, 7.931, 17.149], [1.213, 5.082, 20.161], [6.395, 3.752, 22.055], [8.137, 5.142, 20.201], [8.148, 3.426, 23.866], [8.148, 8.677, 23.867], [4.646, 4.866, 22.349], [8.406, 7.613, 19.551], [1.053, 7.618, 19.749], [9.839, 1.183, 19.728], [9.896, 9.0, 22.051], [1.154, 0.984, 23.814], [8.146, 10.115, 22.341], [1.108, 3.733, 18.431], [2.888, 1.266, 19.758], [8.121, 3.84, 18.304], [9.9, 1.026, 21.86], [4.648, 0.984, 23.813], [2.894, 3.753, 22.056], [6.392, 5.086, 18.232], [2.955, 5.27, 18.087], [4.648, 10.114, 22.342], [4.588, 10.369, 20.167], [1.145, 3.424, 23.874], [8.656, 2.022, 11.25], [1.054, 2.344, 19.96], [6.397, 6.276, 21.864], [2.896, 7.53, 23.445], [6.326, 7.882, 18.229], [2.896, 2.277, 23.441], [4.583, 3.84, 18.502], [9.897, 2.28, 23.442], [2.346, 4.401, 11.55], [1.244, 9.168, 18.458], [1.142, 8.677, 23.868], [1.147, 4.864, 22.348], [9.923, 6.319, 19.775], [8.13, 3.481, 16.291], [2.899, 1.03, 21.854], [8.088, 10.386, 20.203], [2.909, 6.503, 19.694], [4.643, 3.424, 23.869], [6.417, 6.479, 19.694], [4.687, 9.091, 18.508], [9.9, 3.749, 22.055], [8.14, 0.987, 23.811], [2.885, 2.705, 18.358], [1.153, 6.236, 23.818], [1.146, 10.116, 22.34], [7.558, 0.742, 15.887], [2.901, 6.28, 21.861], [2.895, 9.004, 22.059], [9.896, 6.276, 21.864], [8.149, 6.236, 23.819], [8.214, 8.764, 16.321], [6.381, 1.278, 19.743], [6.395, 1.026, 21.855], [4.648, 8.674, 23.867], [6.398, 7.528, 23.446], [6.244, 2.581, 18.035], [4.674, 2.406, 20.015], [9.897, 7.532, 23.443], [4.618, 5.128, 20.164], [6.359, 10.391, 18.272], [6.395, 2.279, 23.439], [8.149, 4.866, 22.346], [4.647, 6.233, 23.823], [4.626, 7.626, 19.989], [9.879, 5.032, 18.242], [2.867, 10.469, 18.081], [9.923, 2.456, 18.045], [6.202, 2.45, 15.849], [9.878, 10.15, 18.379], [7.559, 6.581, 13.149], [6.324, 0.686, 9.842], [0.572, 0.097, 15.939], [8.118, 2.408, 19.797], [2.966, 0.139, 15.38], [9.158, 1.567, 13.789], [2.981, 7.912, 18.084], [6.21, 5.329, 13.906], [9.784, 2.023, 15.787], [6.478, 9.658, 15.148], [10.493, 8.738, 15.328], [1.317, 3.363, 16.364], [4.839, 4.749, 12.494], [2.693, 5.163, 15.003], [5.099, 0.757, 14.912], [5.234, 6.827, 14.769], [3.391, 6.896, 16.004], [2.807, 1.568, 12.207]]}, "structure_after_r2SCAN": {"cell_angstrom": [10.5, 10.5, 29.0], "elements": "O Si O Si O O O O O O Si O Si O O O O Si O Si O O O Si O O Si O O O O Si Si Si O O Si O Si O O O O O O O Si Si Si O Si O Si Si O Si O O O O Si O Si Si O O O O O O Si O O Hf O O O O O O O Hf O O Hf O O Hf Hf Hf Hf O O O O O Hf O O O O O Hf O Hf Hf Hf O Hf O Hf Hf O O O Hf O Hf Hf O O O O Hf O O O O O O Hf O O Hf O O Hf O O Hf Hf O O O O O Dy O O O O O Dy O O Po Dy Po Po O O O O O Dy Po", "tags": "1000110001011011010110111001100111110001110011100010011110000100000001001121121222111222111222112121122121211221121121122122122221122211211222111111111111111111111111", "positions_angstrom": [[0.841, 3.655, 9.7], [8.499, 0.38, 6.349], [6.005, 5.307, 7.942], [9.253, 5.872, 6.884], [7.853, 4.403, 11.962], [7.968, 6.559, 10.477], [2.183, 1.842, 8.13], [8.112, 10.235, 7.792], [0.698, 2.908, 6.21], [6.284, 2.347, 11.819], [9.8, 2.844, 7.057], [9.529, 8.603, 9.993], [0.996, 2.097, 9.248], [5.594, 0.103, 7.323], [3.593, 6.584, 11.399], [1.427, 6.179, 10.094], [1.512, 9.627, 7.799], [6.076, 0.773, 11.403], [10.091, 1.973, 8.393], [8.28, 7.731, 9.359], [4.528, 4.332, 9.897], [7.318, 10.379, 5.337], [7.086, 3.534, 9.606], [3.871, 4.966, 11.288], [4.605, 0.278, 11.766], [7.854, 5.862, 6.052], [1.434, 7.113, 6.035], [2.28, -0.357, 13.077], [2.897, 8.395, 9.72], [1.994, 0.681, 5.77], [9.397, 4.352, 7.423], [8.809, 0.778, 12.234], [0.985, 4.794, 10.808], [2.29, 7.359, 10.786], [9.877, 10.058, 12.12], [3.981, 3.087, 16.115], [5.011, 2.874, 6.134], [5.503, 6.865, 5.834], [4.252, 7.87, 5.842], [6.954, 8.715, 9.122], [7.305, 0.021, 12.188], [1.329, 1.172, 10.538], [9.069, 6.907, 8.148], [4.816, 9.271, 5.126], [1.851, 7.966, 15.017], [4.439, 8.572, 16.089], [8.67, 5.99, 11.863], [2.5, 8.381, 8.19], [2.096, 2.129, 6.526], [8.59, 2.023, 6.327], [2.472, 3.204, 15.334], [5.71, 4.23, 5.553], [5.738, 3.947, 8.818], [10.158, 8.592, 11.476], [9.471, 7.434, 12.38], [7.564, 3.088, 11.075], [1.244, 8.238, 11.639], [1.685, 7.072, 7.655], [0.053, 6.23, 5.916], [9.991, 10.393, 6.043], [1.025, 9.971, 6.269], [10.15, 5.121, 11.658], [6.66, 10.376, 8.505], [6.28, 5.552, 6.341], [3.852, 8.416, 7.309], [5.303, 1.534, 5.252], [3.381, 3.003, 6.1], [5.571, 2.79, 7.679], [1.128, 8.597, 5.44], [2.537, 1.926, 14.304], [5.718, 0.02, 5.7], [2.946, 6.941, 5.349], [0.908, 9.756, 19.938], [7.708, 8.611, 18.082], [6.085, 8.401, 21.802], [-0.118, 7.418, 16.887], [0.908, 4.51, 19.916], [6.083, 3.154, 21.803], [7.834, 4.564, 19.947], [7.836, 2.828, 23.614], [7.835, 8.079, 23.614], [4.333, 4.268, 22.096], [8.108, 7.035, 19.289], [0.74, 7.048, 19.489], [9.536, 0.624, 19.491], [9.584, 8.402, 21.798], [0.842, 0.386, 23.561], [7.834, 9.517, 22.088], [0.813, 3.185, 18.217], [2.584, 0.698, 19.512], [7.832, 3.299, 18.107], [9.587, 0.427, 21.607], [4.336, 0.386, 23.561], [2.581, 3.155, 21.804], [6.08, 4.547, 17.996], [2.664, 4.723, 17.855], [4.336, 9.516, 22.089], [4.292, 9.796, 19.903], [0.832, 2.826, 23.621], [8.715, 1.923, 11.036], [0.759, 1.766, 19.729], [6.084, 5.678, 21.612], [2.584, 6.932, 23.193], [6.024, 7.343, 18.011], [2.584, 1.679, 23.188], [4.285, 3.287, 18.278], [9.585, 1.681, 23.189], [2.388, 4.304, 11.588], [0.937, 8.608, 18.219], [0.83, 8.079, 23.615], [0.834, 4.266, 22.096], [9.624, 5.758, 19.538], [7.84, 3.015, 16.1], [2.587, 0.432, 21.601], [7.77, 9.795, 19.939], [2.604, 5.945, 19.458], [4.33, 2.826, 23.617], [6.106, 5.918, 19.454], [4.389, 8.537, 18.251], [9.587, 3.151, 21.802], [7.827, 0.389, 23.558], [2.588, 2.149, 18.131], [0.84, 5.638, 23.565], [0.833, 9.518, 22.088], [7.407, 0.3, 15.47], [2.589, 5.682, 21.609], [2.583, 8.406, 21.806], [9.584, 5.678, 21.611], [7.836, 5.638, 23.567], [7.805, 8.289, 16.082], [6.072, 0.707, 19.493], [6.082, 0.428, 21.602], [4.336, 8.075, 23.614], [6.085, 6.93, 23.193], [5.954, 2.034, 17.81], [4.374, 1.834, 19.778], [9.585, 6.934, 23.19], [4.308, 4.561, 19.926], [6.068, 9.864, 17.966], [6.082, 1.68, 23.186], [7.836, 4.268, 22.094], [4.334, 5.635, 23.571], [4.313, 7.062, 19.739], [9.589, 4.502, 17.994], [2.541, 9.918, 17.823], [9.614, 1.943, 17.857], [5.951, 1.96, 15.644], [9.577, 9.625, 18.107], [7.605, 6.387, 13.227], [6.295, 0.738, 9.786], [0.306, -0.413, 15.621], [7.807, 1.828, 19.581], [2.729, -0.378, 15.213], [9.127, 1.588, 13.555], [2.676, 7.362, 17.843], [6.313, 5.002, 13.854], [9.486, 1.499, 15.614], [6.222, 9.171, 14.939], [10.306, 8.204, 15.064], [1.054, 2.857, 16.156], [4.871, 4.595, 12.495], [2.397, 4.702, 14.787], [4.83, 0.275, 14.845], [5.208, 6.312, 14.812], [3.205, 6.38, 15.788], [2.765, 1.269, 12.163]]}, "notes_on_the_results": {"known_limit": "Where our DFT code holds a lanthanide's 4f shell in the core, it uses pslibrary's PAW files with an added f projector. That projector was set by agreement with VASP, so a repeat in VASP isn't wholly independent. "}, "run_times": ["melt and quench of 2 cells with the learned potential PET-MAD, 64 runs (166 atoms): 2,064 to 7,037 s each on 4 vCPUs (AMD EPYC, Intel Xeon).", "r²SCAN relaxation in our DFT code, 128 runs (166 atoms): 518 to 2,985 s each on 16 vCPUs (AMD EPYC, Intel Xeon).", "HSE06 single point in our DFT code, 4 runs (166 atoms): 875 to 1,582 s each on 16 vCPUs (AMD EPYC, Intel Xeon)."]}